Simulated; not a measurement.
{"formula": "MnFeSn4", "space_group": "I4/mcm", "property": "Mössbauer parameters", "of": {"nucleus": "119Sn"}, "method": {"name": "r²SCAN", "program": "dft", "known_error": "In our tests its isomer shifts missed 27 measured ones by 0.12 mm/s on average, and its splittings were typically a quarter off, and too large for tin(II)."}, "notes": ["The parameters are for atoms at rest. Velocities are for the γ ray of 23.87 keV. The splitting has the sign of eQVzz, for the excited level's tabulated quadrupole moment Q of −132 mb (Stone, IAEA, INDC(NDS)-0833, 2021).", "The hyperfine field rests on the calculated magnetic order, leaves out its orbital and dipolar parts, and isn't given as a value. At Sb in Pd₂MnSb it was 15% too large (Phys. Rev. C 13, OSTI 7362589).", "The isomer shift is against CaSnO₃ or SnO₂, from the density at the nucleus by a straight line that is fitted to the measured shifts of 27 sites. How well it ranks similar crystals hasn't been tested.", "Spin–orbit coupling is left out, which can move the gradients at and beside Sn. In our tests it moved some heavy elements' by next to nothing, and Bi's in Bi₂Se₃ by over half.", "The gradients are those of the magnetic state, whose order, uneven filling of the orbitals or slight distortion can give a site a gradient or an asymmetry that the structure's symmetry forbids.", "A range runs over a site's atoms, which the magnetic state makes differ.", "The remaining notes are on the crystal's structure and ground state.", "r²SCAN puts the magnetic metals Cr, Fe and Co too low in energy beside many of their compounds, so one that has been made can seem unstable, most of all where that element is among its competing phases. r²SCAN puts grey tin, the reference for Sn, about 0.1 eV per atom too far below white tin, the metal (against the real difference in Mehl et al., arXiv:2010.07168). So a metal's formation energy can be about 0.1 eV too high for each Sn atom, as our fit to measured intermetallics also finds, with a wide scatter. That changes its energy above the hull only where elemental Sn is a competing phase.", "r²SCAN can give a metal moments that are too large, or that the real one lacks, and can choose the wrong order."], "caution": "The crystal's structure or ground state is in some doubt; see the notes after the results.", "structure": {"cell": {"a": 6.628, "c": 11.24}, "sites": [["Mn", "4c", 0, 0, 0], ["Fe", "4a", 0, 0, 0.25], ["Sn", "16l", 0.1597, 0.6597, 0.1345]], "relaxed_in": "r²SCAN", "starting_structure": "a calculated one from the Alexandria database"}, "values": {"sites": {"Sn": {"isomer_shift_mm_per_s": {"from": 2.12, "to": 2.2}, "quadrupole_splitting_mm_per_s": {"from": 0.75, "to": 0.9}, "Vzz_1e21_V_per_m2": {"from": -10.5, "to": -8.9}, "asymmetry": {"from": 0.31, "to": 0.39}, "Vzz_axis": "at right angles to c", "contact_hyperfine_field_T": null}}}, "ground_state": {"method": "r²SCAN", "program": "dft", "energy_above_hull_meV_per_atom": 93, "magnetic_order": "antiferromagnetic"}, "notes_on_the_results": {"notes": ["At Sn the calculation gives a contact hyperfine field of size 0.0 to 28.3 T.", "By Löwdin's projections, Sn's valence shell holds 1.54 s and 2.72 p electrons, of which the p orbital along the axis of Vzz holds 1.04 electrons, and the two across it 0.84 each on average. These counts move charge from anions to cations, so they compare only between sites with like neighbours, and to about 0.03 electron. In our tests an imbalance of under 0.2 electron followed the gradient poorly. In a few test crystals an s electron was worth about +3.6 mm/s of shift, and a p electron −0.4.", "The remaining notes are on the crystal's structure and ground state.", "Another structure of this formula, one from the Materials Project in space group I422, lies 5 meV per atom below the crystal.", "In its magnetic order, a distortion strains the crystal by up to 0.3% and shifts atoms by up to 0.02 Å, which is averaged out in the structure that is given."]}, "run_times": {"this_property": ["r²SCAN single point with electric field gradients, 2 runs (24 atoms, spin-polarised): 55 s (192 k-points) and 1.7 min (392 k-points) on 16 vCPUs (AMD EPYC).", "r²SCAN single point (24 atoms, 216 k-points, spin-polarised): 2.2 min on 16 vCPUs (AMD EPYC).", "Together these used 77 vCPU-minutes."]}}